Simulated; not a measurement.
{"material": "amorphous Ge₂₅As₁₇Se₄₄Te₁₄", "nominal_atomic_percent": {"As": 17.0, "Ge": 25.0, "Se": 44.0, "Te": 14.0}, "how_its_cells_were_made": "A learned potential (a NEP) cooled 6 melts of about 100 atoms (starting temperature 1200 K) at 0.7 K/ps, under 0.3 GPa, and another, PET-MAD, annealed them. VASP, in r²SCAN+rVV10 without spin, then relaxed each glass's atoms and volume at 0 K. The melts were cooled under a load, which was chosen to bring six trial glasses near their measured densities. So fast a quench leaves more disorder than a real glass has, and the composition may really crystallise or unmix.", "cell": "Number 4 of 6. One cell's values scatter about the glass's.", "atoms_in_the_cell": {"As": 18, "Ge": 26, "Se": 45, "Te": 14}, "structure": {"method": "A learned potential's quench, last relaxed in r²SCAN+rVV10 by our DFT code.", "cubic_cell_side_angstrom": 14.587, "positions_angstrom": {"As": [[1.26, 6.03, 13.62], [1.33, 3.82, 0.16], [9.61, 2.8, 5.86], [10.6, 9.22, 1.5], [0.28, 10.47, 7.73], [12.43, 0.55, 12.94], [11.79, 11.7, 1.44], [10.54, 8.52, 4.73], [8.23, 12.81, 13.91], [8.08, 3.45, 7.8], [12.73, 2.99, 12.52], [4.72, 14.47, 13.96], [9.35, 3.04, 14.45], [10.19, 9.32, 13.67], [4.25, 0.77, 1.64], [3.76, 6.17, 12.98], [9.74, 8.82, 7.13], [0.65, 12.94, 7.54]], "Ge": [[13.83, 9.26, 4.43], [0.44, 7.56, 10.45], [6.07, 0.93, 9.27], [13.65, 1.45, 6.2], [1.4, 11.42, 1.7], [8.69, 10.68, 2.21], [8.45, 13.28, 10.27], [2.01, 10.26, 12.41], [12.86, 1.27, 1.8], [8.59, 7.55, 1.9], [1.24, 14.57, 3.52], [7.22, 0.18, 5.21], [14.38, 0.99, 9.65], [4.85, 5.21, 10.87], [5.28, 6.18, 0.38], [3.47, 4.85, 3.07], [11.11, 0.17, 10.9], [13.45, 3.34, 0.31], [7.73, 6.15, 10.06], [4.41, 13.37, 3.18], [5.66, 2.97, 5.31], [10.54, 4.14, 1.77], [2.58, 10.08, 8.71], [3.18, 1.76, 11.02], [6.85, 10.04, 8.29], [7.59, 9.1, 13.0]], "Se": [[14.48, 13.22, 9.8], [1.25, 4.98, 2.26], [7.24, 11.95, 11.88], [6.67, 4.82, 6.3], [7.59, 6.66, 14.39], [9.46, 5.2, 8.7], [6.83, 13.22, 8.58], [7.0, 11.12, 0.55], [11.86, 10.58, 4.84], [1.22, 9.88, 5.6], [5.59, 6.71, 9.19], [7.51, 7.92, 7.06], [0.89, 1.64, 11.7], [3.38, 3.19, 4.75], [14.48, 12.68, 3.08], [3.61, 3.64, 9.62], [0.87, 1.88, 7.74], [5.2, 4.15, 1.56], [13.49, 7.28, 8.77], [8.85, 0.88, 11.13], [3.84, 14.53, 9.76], [3.01, 14.1, 4.97], [6.98, 4.47, 11.62], [9.85, 12.74, 2.45], [10.7, 12.63, 9.86], [8.85, 11.04, 6.98], [10.45, 3.74, 12.48], [7.0, 1.93, 3.62], [5.48, 1.01, 6.72], [7.03, 0.26, 14.45], [0.12, 1.99, 4.12], [2.55, 7.77, 9.41], [0.47, 5.39, 11.49], [11.19, 2.36, 3.19], [12.43, 5.39, 1.06], [14.51, 9.24, 12.07], [12.13, 1.7, 9.39], [1.9, 0.48, 1.29], [6.49, 12.72, 4.26], [3.66, 11.21, 2.5], [8.44, 8.3, 10.72], [4.36, 2.14, 13.05], [1.61, 12.07, 13.95], [3.99, 6.97, 3.93], [3.06, 11.43, 10.65]], "Te": [[12.7, 6.97, 4.84], [11.5, 11.59, 13.44], [8.98, 5.45, 3.37], [4.37, 10.54, 6.95], [12.96, 13.53, 6.27], [12.04, 3.5, 6.59], [11.55, 7.25, 12.76], [7.13, 9.02, 3.51], [11.19, 7.94, 10.05], [9.54, 0.19, 6.39], [3.82, 7.98, 1.53], [4.18, 8.73, 12.92], [10.64, 0.72, 0.2], [0.14, 9.14, 1.93]]}}, "density": {"method": "The volume that VASP's r²SCAN+rVV10 gave after the learned potential's quench.", "known_error": "It was about 4% under the measured density in 32 chalcogenide glasses and films.", "g_per_cm3": 4.59}, "thermal_conductivity": {"method": "Calculated by the harmonic theory of Allen and Feldman, in r²SCAN+rVV10 without spin, by our plane-wave PAW DFT code. That relaxed the cell's atoms again at its volume, to 0.003 eV/Å, and found its force constants by perturbation theory, at 300 eV and Γ. They were interpolated to 4×4×4 wavevectors, with the long-ranged forces of the Born charges. A mode's diffusivity sums its couplings to the others by the heat flux, and we gave that sum's delta function a Gaussian's standard deviation of 0.38 meV, which is four spacings of the lower half of the modes. The modes have Bose–Einstein statistics, and the structure is frozen at every temperature. Anharmonicity, the long free paths of sound waves, any electrons' heat and a film's interfaces are left out.", "known_error": "It usually reads low, and it failed its check on changes. For about 35 chalcogenide glasses and films at room temperature, it gave a median of about 0.75 of the measured value, and 0.6 to 1.15 for eight in ten. Most bulk selenides read about 0.7, as did Ge₂Sb₂Te₅, the best-measured film, while one laboratory's films and two Te-rich glasses mostly read high. It followed the changes among bulk Ge–Ga–Se glasses, but among like tellurides it did worse than assuming none. Other temperatures are unchecked, and many such glasses soften or crystallise below 600 K.", "at_300_k_w_per_m_k": 0.146, "along_x_y_and_z_at_300_k_w_per_m_k": [0.16, 0.128, 0.151], "by_temperature_w_per_m_k": {"100 K": 0.133, "150 K": 0.141, "200 K": 0.144, "250 K": 0.146, "300 K": 0.146, "400 K": 0.147, "500 K": 0.148, "600 K": 0.148}}, "dielectric_response": {"method": "Perturbation theory in r²SCAN+rVV10 by our DFT code, on one shifted k-point, with the ions' part from the harmonic modes at Γ. One soft mode can dominate that part in a cell.", "known_error": "These weren't checked against measurements, and defect levels in a quenched cell's gap can inflate them. In 99 chalcogenide cells the electronic constant was a median 6% above that of a method in VASP, and the static one 9%. In this cell, the program warned that the k-points may be too few for this response.", "electronic_dielectric_constant": 9.67, "static_dielectric_constant": 13.8, "mean_born_charges_e": {"As": 0.62, "Ge": 2.3, "Se": -1.41, "Te": -0.55}}, "run_times": ["r²SCAN+rVV10 relaxation, perturbation theory with a field and Allen–Feldman sums in our DFT code (103 atoms): 1,141 s on 16 vCPUs (AMD EPYC)."]}